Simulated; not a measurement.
{"material": "amorphous Sc₀.₆Zr₀.₄O₁.₂₄N₀.₃₁ on GaN", "family": "amorphous insulators on GaN and silicon carbide", "design": {"channel": "GaN", "host": "Sc", "guest": "Zr", "share": 0.4, "nitrogen": 0.2}, "what": "one cell of amorphous Sc₀.₆Zr₀.₄O₁.₂₄N₀.₃₁", "formula": "Sc25Zr17N13O52", "method": "Quenched from the melt with the learned potential PET-MAD, which also gave the vibrations, and relaxed with its cell in r²SCAN (our DFT code). The gap with vibrations is from one snapshot, so its difference from the gap at rest is noisy. A gap is at Γ. It passes over one filled level for every 20 anions, and up to as many empty ones that are spread over fewer than ten atoms. The optical permittivity is from r²SCAN in VASP.", "check_against_measurements": {"summary": "Barriers for holes were compared with 18 photoemission values from three groups, mostly of simple oxides on GaN. A change of insulator within one group's values was 0.63 eV off, against 1.03 eV for predicting no change, but among the metal oxides alone it was hardly better than predicting no change. Barriers for electrons failed the same check (1.6 eV off, no better than no change), and oxynitrides, the interface's own dipole and the other properties are unchecked.", "properties": {"barrier for holes": {"bar": "missed, with an error in a change of 0.63 eV, where 0.5 was allowed and predicting no change gives 1.03", "least_change_taken_as_resolved": "0.65 eV"}}, "failed": {"barrier for electrons": "an error in a change of 1.63 eV, against a bar of 0.50 and 1.60 for predicting no change"}}, "known_limit": "Against 12 measured cases on GaN and SiC, ten of this method's conduction edges were within about 0.8 eV, as often high as low. MgO's was about 3 eV too low, and that of an oxide of Al and Ti 1.5 eV too high. So a change in the barrier for electrons between insulators was no better than predicting none.", "caveats": ["By our own rule, a cell is partly crystallised if its cations' strongest Bragg peak is over half a perfect crystal's. Glassy ones have 0.15 to 0.4 of it, and some lie between.", "The hybrid's gaps of these glasses can miss those of real films by about 2 eV either way. Silica's is 9.9 eV against a measured 8.9 (Afanas'ev and Stesmans, 2000), and MgO's barriers on GaN are 2.3 eV for holes and 0.1 for electrons, against a measured 1.2 and 2.8 (Supardan and colleagues, 2019)."], "quench_ps": 13.8, "partly_crystallised": false, "density_g_cm3": 4.229, "optical_permittivity_zz": 4.621, "gap_ev": {"r2scan": 3.24, "hse06": 4.151, "dielectric_dependent_pbe0": 4.621, "dielectric_dependent_pbe0_with_vibrations": 4.443}, "cations": {"Sc": {"anions_around": 5.68, "median_bond_angstrom": 2.136}, "Zr": {"anions_around": 6.176, "median_bond_angstrom": 2.145}}, "largest_force_left_ev_angstrom": 0.045, "structure_from_learned_potential": {"lattice_angstrom": [[11.307, 0.0, 0.0], [0.0, 11.307, 0.0], [0.0, 0.0, 11.307]], "sites_fractional": [["O", 0.482, 0.2947, 0.8017], ["Zr", 0.9426, 0.2886, 0.5975], ["O", 0.286, 0.3275, 0.1069], ["O", 0.9067, 0.2878, 0.4067], ["N", 0.6729, 0.3014, 0.2949], ["O", 0.043, 0.739, 0.5433], ["Sc", 0.2141, 0.531, 0.838], ["Sc", 0.1882, 0.0586, 0.0226], ["Sc", 0.4083, 0.548, 0.5475], ["Sc", 0.1135, 0.3633, 0.076], ["Sc", 0.3141, 0.801, 0.9229], ["Sc", 0.037, 0.1657, 0.3406], ["Sc", 0.457, 0.5013, 0.0822], ["N", 0.4007, 0.9118, 0.2744], ["O", 0.1043, 0.5114, 0.1697], ["O", 0.5804, 0.8148, 0.6839], ["Sc", 0.9331, 0.1103, 0.1171], ["O", 0.3971, 0.3364, 0.5491], ["O", 0.0788, 0.176, 0.5136], ["Zr", 0.7096, 0.1501, 0.688], ["O", 0.5685, 0.6121, 0.1919], ["O", 0.5604, 0.5766, 0.9421], ["Zr", 0.4956, 0.4789, 0.8047], ["Sc", 0.2147, 0.9399, 0.2672], ["O", 0.8307, 0.1136, 0.5598], ["O", 0.2355, 0.5133, 0.5053], ["N", 0.6307, 0.0489, 0.3165], ["O", 0.2398, 0.8924, 0.0577], ["N", 0.7766, 0.0217, 0.8041], ["Zr", 0.9658, 0.4264, 0.2971], ["Zr", 0.6398, 0.7465, 0.523], ["Sc", 0.7468, 0.5011, 0.6078], ["O", 0.5501, 0.079, 0.7371], ["Zr", 0.4331, 0.1873, 0.6487], ["O", 0.7516, 0.1682, 0.082], ["N", 0.1179, 0.0975, 0.1842], ["N", 0.9748, 0.2044, 0.7547], ["O", 0.4564, 0.9016, 0.9005], ["Sc", 0.1381, 0.2631, 0.7878], ["O", 0.2609, 0.8496, 0.7579], ["Zr", 0.0446, 0.7505, 0.3585], ["N", 0.9551, 0.296, 0.1602], ["Zr", 0.7516, 0.1656, 0.3938], ["Sc", 0.0922, 0.7926, 0.7103], ["O", 0.103, 0.6185, 0.7345], ["O", 0.7651, 0.3212, 0.6697], ["Zr", 0.5219, 0.3358, 0.4024], ["O", 0.7558, 0.6608, 0.6772], ["Sc", 0.4488, 0.9211, 0.7214], ["O", 0.5928, 0.1987, 0.5294], ["O", 0.6169, 0.9155, 0.1063], ["Sc", 0.1964, 0.0379, 0.5492], ["O", 0.3594, 0.5589, 0.7271], ["O", 0.4214, 0.4824, 0.3686], ["Zr", 0.7487, 0.9197, 0.251], ["N", 0.8773, 0.0552, 0.316], ["O", 0.2597, 0.0806, 0.3812], ["O", 0.019, 0.7601, 0.1509], ["O", 0.8739, 0.8123, 0.3552], ["N", 0.4436, 0.211, 0.3135], ["O", 0.7657, 0.7419, 0.1417], ["Sc", 0.0673, 0.557, 0.5734], ["O", 0.8419, 0.9545, 0.0842], ["O", 0.7745, 0.8735, 0.5697], ["O", 0.5359, 0.3409, 0.0835], ["O", 0.1172, 0.3968, 0.9042], ["O", 0.5646, 0.4949, 0.6339], ["Sc", 0.6915, 0.0234, 0.9781], ["Sc", 0.8935, 0.7997, 0.0276], ["Sc", 0.5781, 0.1805, 0.18], ["Zr", 0.4531, 0.0393, 0.3933], ["N", 0.392, 0.0189, 0.5691], ["O", 0.3494, 0.1073, 0.104], ["Sc", 0.7705, 0.3436, 0.1422], ["Zr", 0.4039, 0.2478, 0.9764], ["O", 0.0208, 0.0576, 0.9605], ["Sc", 0.1734, 0.6797, 0.1223], ["O", 0.0881, 0.9298, 0.4053], ["Sc", 0.4437, 0.9513, 0.0837], ["O", 0.3288, 0.5779, 0.1801], ["O", 0.7036, 0.5892, 0.4546], ["O", 0.0441, 0.9652, 0.6451], ["Sc", 0.9178, 0.9473, 0.4892], ["Zr", 0.7664, 0.822, 0.7535], ["O", 0.2132, 0.659, 0.9527], ["Sc", 0.2165, 0.3171, 0.5208], ["O", 0.9137, 0.4684, 0.56], ["N", 0.2242, 0.7398, 0.2963], ["O", 0.0529, 0.5683, 0.3817], ["O", 0.4324, 0.7616, 0.0841], ["O", 0.1059, 0.3782, 0.6449], ["O", 0.4639, 0.7023, 0.4725], ["O", 0.5383, 0.1145, 0.0042], ["Zr", 0.9579, 0.0347, 0.7967], ["O", 0.6387, 0.7962, 0.348], ["O", 0.3671, 0.4411, 0.9304], ["O", 0.9459, 0.8287, 0.8248], ["Sc", 0.6061, 0.7343, 0.0393], ["Zr", 0.7226, 0.6295, 0.2762], ["Sc", 0.2752, 0.2087, 0.2405], ["N", 0.8251, 0.4987, 0.2192], ["N", 0.1644, 0.3346, 0.3377], ["O", 0.7263, 0.7995, 0.9227], ["Zr", 0.2323, 0.505, 0.3196], ["O", 0.2552, 0.1767, 0.8988], ["O", 0.2512, 0.1874, 0.6563], ["Zr", 0.416, 0.7312, 0.2783]]}, "structure_after_r2scan": {"lattice_angstrom": [[11.233, -0.056, 0.011], [-0.056, 11.506, -0.081], [0.011, -0.081, 11.209]], "sites_fractional": [["O", 0.4865, 0.293, 0.8043], ["Zr", 0.9385, 0.2939, 0.598], ["O", 0.3023, 0.3407, 0.1248], ["O", 0.9059, 0.2909, 0.4083], ["N", 0.6754, 0.2955, 0.2948], ["O", 0.0511, 0.7354, 0.5422], ["Sc", 0.2107, 0.5314, 0.8392], ["Sc", 0.1898, 0.0646, 0.0216], ["Sc", 0.41, 0.5444, 0.5459], ["Sc", 0.1207, 0.3494, 0.0766], ["Sc", 0.3125, 0.8035, 0.9282], ["Sc", 0.0383, 0.1747, 0.3407], ["Sc", 0.4531, 0.4949, 0.0883], ["N", 0.3995, 0.9161, 0.2747], ["O", 0.1061, 0.498, 0.169], ["O", 0.5791, 0.8191, 0.6776], ["Sc", 0.9319, 0.11, 0.1169], ["O", 0.3962, 0.3322, 0.5532], ["O", 0.0765, 0.1771, 0.5158], ["Zr", 0.7103, 0.1536, 0.6927], ["O", 0.5641, 0.6129, 0.189], ["O", 0.5559, 0.5764, 0.9428], ["Zr", 0.4937, 0.4769, 0.8058], ["Sc", 0.2141, 0.9413, 0.2644], ["O", 0.8272, 0.1133, 0.5604], ["O", 0.2365, 0.5076, 0.5043], ["N", 0.6324, 0.0459, 0.317], ["O", 0.2457, 0.9052, 0.0586], ["N", 0.7758, 0.0195, 0.8014], ["Zr", 0.9615, 0.4278, 0.2923], ["Zr", 0.6403, 0.7466, 0.519], ["Sc", 0.7465, 0.506, 0.6044], ["O", 0.55, 0.0788, 0.7378], ["Zr", 0.4326, 0.1868, 0.6532], ["O", 0.7531, 0.1641, 0.0806], ["N", 0.1201, 0.1086, 0.1816], ["N", 0.9668, 0.2045, 0.7558], ["O", 0.458, 0.9019, 0.9015], ["Sc", 0.1307, 0.2671, 0.793], ["O", 0.2598, 0.8514, 0.7621], ["Zr", 0.047, 0.7502, 0.3596], ["N", 0.954, 0.2947, 0.1601], ["Zr", 0.7538, 0.1629, 0.3935], ["Sc", 0.0928, 0.7928, 0.7105], ["O", 0.1029, 0.6211, 0.7355], ["O", 0.7642, 0.3252, 0.6661], ["Zr", 0.5261, 0.3304, 0.4071], ["O", 0.7521, 0.664, 0.6733], ["Sc", 0.4467, 0.9219, 0.7221], ["O", 0.5921, 0.1973, 0.5336], ["O", 0.6165, 0.9156, 0.1056], ["Sc", 0.1944, 0.04, 0.5497], ["O", 0.3573, 0.5531, 0.7268], ["O", 0.4233, 0.4694, 0.3677], ["Zr", 0.75, 0.9175, 0.2484], ["N", 0.881, 0.0565, 0.3148], ["O", 0.2598, 0.0827, 0.3826], ["O", 0.0155, 0.7504, 0.1417], ["O", 0.878, 0.8162, 0.3508], ["N", 0.4489, 0.2054, 0.3172], ["O", 0.7633, 0.7411, 0.1375], ["Sc", 0.0702, 0.5574, 0.5717], ["O", 0.8443, 0.9521, 0.0829], ["O", 0.7787, 0.8707, 0.5653], ["O", 0.5468, 0.3402, 0.0817], ["O", 0.1115, 0.402, 0.91], ["O", 0.5644, 0.4927, 0.6323], ["Sc", 0.6914, 0.0197, 0.9769], ["Sc", 0.8921, 0.799, 0.0217], ["Sc", 0.579, 0.1748, 0.1816], ["Zr", 0.4534, 0.0393, 0.3968], ["N", 0.387, 0.0199, 0.5729], ["O", 0.3554, 0.1152, 0.1036], ["Sc", 0.7641, 0.3404, 0.137], ["Zr", 0.4117, 0.2507, 0.9802], ["O", 0.0224, 0.0589, 0.9579], ["Sc", 0.1665, 0.6638, 0.1237], ["O", 0.0895, 0.929, 0.4061], ["Sc", 0.4432, 0.9546, 0.0837], ["O", 0.328, 0.5817, 0.185], ["O", 0.7033, 0.5904, 0.45], ["O", 0.0449, 0.964, 0.6442], ["Sc", 0.9191, 0.9519, 0.484], ["Zr", 0.7646, 0.8247, 0.7497], ["O", 0.2185, 0.6586, 0.9553], ["Sc", 0.2155, 0.3143, 0.5266], ["O", 0.9147, 0.4715, 0.5593], ["N", 0.2207, 0.751, 0.288], ["O", 0.0567, 0.5677, 0.3763], ["O", 0.4302, 0.7668, 0.0847], ["O", 0.1036, 0.3796, 0.6507], ["O", 0.4614, 0.6964, 0.4663], ["O", 0.5418, 0.1141, 0.0007], ["Zr", 0.9575, 0.0356, 0.7942], ["O", 0.639, 0.7958, 0.3447], ["O", 0.3663, 0.4369, 0.9315], ["O", 0.9442, 0.8302, 0.8236], ["Sc", 0.6023, 0.7337, 0.0364], ["Zr", 0.7208, 0.6292, 0.2701], ["Sc", 0.2811, 0.208, 0.2443], ["N", 0.82, 0.496, 0.2147], ["N", 0.1651, 0.3282, 0.3417], ["O", 0.7225, 0.8004, 0.9195], ["Zr", 0.2365, 0.4907, 0.3184], ["O", 0.2458, 0.1985, 0.9159], ["O", 0.2489, 0.1884, 0.6652], ["Zr", 0.4118, 0.7365, 0.2761]]}, "run_times": ["r²SCAN and HSE06 on the channel's crystal in our DFT code (4 atoms): 11 s on 16 vCPUs (Intel Xeon).", "melt, quench and vibrations of the glass with PET-MAD, 6 runs (107 atoms): 2,643 to 2,856 s each on 4 vCPUs (AMD EPYC).", "r²SCAN relaxation of the glass in our DFT code, 6 runs (107 atoms): 158 to 293 s each on 16 vCPUs (Intel Xeon).", "levels of the glass in our DFT code, once with HSE06 and twice with dielectric-dependent PBE0, 6 runs (107 atoms): 425 to 522 s each on 16 vCPUs (Intel Xeon).", "melt and quench of the insulator on the channel with PET-MAD, 10 runs (291 atoms): 739 to 2,515 s each on 16 vCPUs (AMD EPYC, Intel Xeon).", "r²SCAN relaxation of the stack in our DFT code, 10 runs (381 atoms): 373 to 883 s each on 16 vCPUs (Intel Xeon)."]}